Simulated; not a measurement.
{"formula": "NiMnTeO6", "space_group": "P4_2nm", "property": "lattice thermal conductivity", "of": {"temperature_K": 300}, "method": {"name": "the phonons' Boltzmann equation with three-phonon, four-phonon and isotope scattering but none by spins, and wave-like tunnelling between branches, on forces from r²SCAN+U", "program": "The DFT code, phono3py 4.13 and FourPhonon 1.3, with our own scripts for the force constants", "known_error": "In our test of r²SCAN near 300 K on 44 crystals that are bonded in three dimensions, it lay typically 13% above single crystals' measured values and 50% above polycrystals', and one in ten was off by a factor of 2. None of those was a metal or a magnet, or held hydrogen."}, "notes": ["The conductivity is a mean over directions, for the perfect lattice as it is at 0 K, whether or not that survives to this temperature.", "The force constants were fitted to the forces in 78 randomly displaced supercells, with Born charges found by perturbation theory with PBEsol+U, on the crystal as relaxed in that, with a U of 3.9 eV on Mn and 6.2 eV on Ni.", "The forces are those of the ferromagnetic state that was calculated, at 0 K. Heat that the spins carry is left out, and so is their scattering of phonons. That scattering would lower the lattice's part, above all where the spins are disordered. In our test at 300 K, MnF₂, MnO and MnTe, and NiO and Fe₂O₃ with a U, came out at 0.7 to 1.4 times their measured conductivities, but Cr₂O₃ at 3.4 times.", "The strongest bonds set the cubic forces' share, which says little of a loosely held atom.", "The carriers' medians are weighted by the heat that each mode carries, and that of the free path needn't be the product of the other two. These medians follow whichever modes still carry the heat, so more scattering can raise them.", "Branches are counted from the lowest at each wavevector.", "The phonons' mesh has 405 wavevectors, and a listed mode's share of the heat is that of all its equivalent wavevectors together. The modes nearest Γ also stand for the longer waves that the mesh misses, so their shares, and those of the lowest frequencies, depend on the mesh.", "Tunnelling between branches is in the conductivity, and is left out of the shares of the heat and of the medians.", "The grains' walls are taken to scatter every phonon. The values by axis within one grain include tunnelling.", "The crystal is taken as perfectly ordered, and any mixing of its elements on one kind of site, as in a solid solution, would usually lower the conductivity, and greatly if their masses differ widely.", "An element's sites are numbered in the order in which the structure lists them.", "The heat capacity and the diffusivity too are the vibrations' alone.", "Wavevectors q are in the reciprocal axes of the conventional cell.", "The values leave out spin–orbit coupling.", "The remaining notes are on the crystal's structure and ground state.", "In our tests on oxides, the gap in r²SCAN with a U missed measured ones by 0.5 eV on average, and was about as often too wide as too narrow.", "r²SCAN+U can choose the wrong magnetic order, or give one to a crystal that really has none."], "structure": {"cell": {"a": 4.544, "c": 8.961}, "sites": [["Ni", "2a", 0, 0, 0], ["Mn", "2a", 0, 0, 0.3309], ["Te", "2a", 0, 0, 0.6673], ["O", "4c", 0.1871, 0.1871, 0.4976], ["O", "4c", 0.1989, 0.1989, 0.1727], ["O", "4c", 0.201, 0.201, 0.8269]], "relaxed_in": "r²SCAN+U (U = 2.4 eV on Ni and 1.7 eV on Mn)", "starting_structure": "a calculated one from the Alexandria database"}, "values": {"conductivity_W_per_m_K": 28, "conductivity_by_axis_W_per_m_K": {"a": 26, "b": 26, "c": 31}, "isotopically_pure_conductivity_W_per_m_K": 28, "conductivity_in_100_nm_grains_W_per_m_K": 14, "conductivity_by_axis_within_one_100_nm_grain_W_per_m_K": {"a": 13, "b": 13, "c": 14}, "frequency_below_which_heat_is_carried_in_100_nm_grains_cm-1": {"50%": 125, "90%": 250}, "percent_of_heat_by_the_lowest_three_branches_in_100_nm_grains": 61, "lattice_thermal_diffusivity_mm2_per_s": 9.5, "isochoric_heat_capacity_MJ_per_m3_K": 2.9, "heat_carriers": {"median_free_path_nm": 94, "median_speed_km_per_s": 4.0, "median_lifetime_ps": 21, "percent_of_heat_capacity_that_carries_half_the_heat": 1.1}, "frequency_below_which_heat_is_carried_cm-1": {"50%": 93, "90%": 179}, "percent_of_heat_by_frequency_cm-1": {"0 to 50": 18, "50 to 100": 36, "100 to 150": 30, "150 to 200": 8, "200 to 250": 3, "250 to 300": 3, "over 300": 3}, "percent_of_heat_by_branch": {"1": 34, "2": 21, "3": 22, "4": 4, "5": 6, "6": 3, "7 to 54": 11}, "modes_that_carry_the_most_heat": [{"branch": 3, "at": "q = (1/9, 0, 1/5)", "equivalent_wavevectors": 8, "frequency_cm-1": 83, "speed_km_per_s": 7.5, "lifetime_ps": 34, "percent_of_heat": 4.8}, {"branch": 3, "at": "q = (0, 0, 1/5)", "equivalent_wavevectors": 2, "frequency_cm-1": 61, "speed_km_per_s": 8.2, "lifetime_ps": 90, "percent_of_heat": 4.1}, {"branch": 1, "at": "q = (1/9, 0, 0)", "equivalent_wavevectors": 4, "frequency_cm-1": 35, "speed_km_per_s": 4.3, "lifetime_ps": 140, "percent_of_heat": 4.0}, {"branch": 3, "at": "q = (1/9, 0, 0)", "equivalent_wavevectors": 4, "frequency_cm-1": 54, "speed_km_per_s": 6.5, "lifetime_ps": 54, "percent_of_heat": 3.6}, {"branch": 1, "at": "q = (1/9, 0, 1/5)", "equivalent_wavevectors": 8, "frequency_cm-1": 44, "speed_km_per_s": 4.0, "lifetime_ps": 78, "percent_of_heat": 3.2}, {"branch": 1, "at": "q = (1/9, 1/9, 1/5)", "equivalent_wavevectors": 8, "frequency_cm-1": 46, "speed_km_per_s": 3.7, "lifetime_ps": 72, "percent_of_heat": 2.3}, {"branch": 1, "at": "q = (0, 0, 1/5)", "equivalent_wavevectors": 2, "frequency_cm-1": 32, "speed_km_per_s": 4.3, "lifetime_ps": 150, "percent_of_heat": 1.9}, {"branch": 2, "at": "q = (0, 0, 1/5)", "equivalent_wavevectors": 2, "frequency_cm-1": 32, "speed_km_per_s": 4.3, "lifetime_ps": 150, "percent_of_heat": 1.9}], "heat_capacity_weighted_anharmonic_linewidth_percent_of_frequency": 0.71, "cubic_forces_at_classical_thermal_displacements_percent_of_harmonic": 13, "four_phonon_percent_of_heat_carrying_phonons_scattering": 3, "tunnelling_percent_of_conductivity": 1}, "ground_state": {"method": "r²SCAN+U", "program": "dft", "energy_above_hull_meV_per_atom": 0, "magnetic_order": "ferromagnetic"}, "notes_on_the_results": {"notes": ["The conductivity would be 3% higher without four-phonon scattering, and unchanged in the relaxation-time approximation.", "Our own correction for the longest sound waves, which phono3py's mesh samples poorly, gives 14% of the conductivity.", "By the fitted force constants, the lowest optical mode at Γ is 115 cm⁻¹, moving the atoms mostly perpendicular to c, with 100% of its kinetic energy on O (40% on O2 and 37% on O3); and the lowest mode of the waves that double the cell, at Z, is 76 cm⁻¹, moving the atoms mostly perpendicular to c, with 41% of its kinetic energy on Te, 26% on O, 17% on Ni and 16% on Mn. A mode can be low because its atoms are heavy, so these shares needn't show which atom is held most loosely.", "A separate calculation of its harmonic spectrum, by frozen waves, found no imaginary mode at its own wavevectors."]}, "run_times": {"this_property": ["Drawing of randomly displaced supercells: 3 s on 4 vCPUs (AMD EPYC).", "r²SCAN+U single point, 82 runs (spin-polarised): from 17 s (54 atoms, 12 k-points) to 2.2 min (90 atoms, 3×3×3 k-mesh) on 16 vCPUs (AMD EPYC), summing to 56 min.", "PBEsol+U single point, 5 runs (18 atoms, spin-polarised): from 10 s (32 k-points, light settings) to 37 s (192 k-points) on 4 vCPUs, summing to 1.8 min.", "PBEsol+U relaxation (18 atoms, 100 k-points, spin-polarised, 6 steps): 16 s on 16 vCPUs (AMD EPYC).", "PBEsol+U search for the lowest filling of the orbitals (18 atoms, 18 k-points, spin-polarised, light settings): 40 s on 4 vCPUs (Intel Xeon).", "PBEsol+U single point with band energies (18 atoms, 192 k-points, bands at 73 k-points, spin-polarised): 16 s on 16 vCPUs (AMD EPYC).", "PBEsol+U single point with band energies (18 atoms, 192 k-points, bands at 6 k-points, spin-polarised): 40 s on 4 vCPUs (Intel Xeon).", "PBEsol+U DFPT permittivity and Born charges with their ground state (18 atoms, 192 k-points, further k-points of its own for the field's response, spin-polarised): 1.9 min on 16 vCPUs (AMD EPYC).", "phono3py and FourPhonon, phonon Boltzmann transport with three-phonon scattering and randomly sampled four-phonon processes, after a fit of force constants to given forces (18 atoms, 405 three-phonon q-points): 2.3 min on 16 vCPUs (AMD EPYC).", "Together these used 16 vCPU-hours."]}}